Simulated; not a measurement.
{"material": "amorphous Si₆₀H₂₁N₁₉ at 2.312 g/cm³", "nominal_atomic_percent": {"H": 21.0, "N": 19.0, "Si": 60.0}, "how_its_cells_were_made": "Learned potentials (NEPs) cooled 6 melts of about 115 atoms (starting temperature 2900 to 3300 K) at 6.4 to 29 K/ps, at the stated density. Of several coolings of each, the amorphous one of lowest energy was annealed by the learned potential PET-MAD. The amorphous ones were 6 from NEP89. VASP, in r²SCAN+rVV10 without spin, then relaxed each glass's atoms at 0 K. Springs hindered gas molecules from forming while it was hot. The density is an input. So fast a quench leaves far more dangling bonds than a real film has, and the composition may really crystallise or unmix.", "cell": "Number 6 of 6. One cell's values scatter about the glass's.", "atoms_in_the_cell": {"H": 24, "N": 22, "Si": 69}, "structure": {"method": "A learned potential's quench, last relaxed in r²SCAN+rVV10 by our DFT code.", "cubic_cell_side_angstrom": 11.77, "positions_angstrom": {"H": [[6.4, 6.44, 1.3], [0.05, 4.08, 7.43], [4.24, 2.76, 0.95], [9.42, 6.9, 9.35], [6.4, 10.77, 9.96], [3.46, 4.29, 7.0], [7.32, 10.65, 11.31], [7.53, 4.0, 1.07], [7.07, 9.05, 0.92], [7.42, 5.09, 8.63], [8.35, 3.73, 3.11], [9.05, 0.97, 10.69], [6.61, 8.02, 9.35], [9.95, 11.6, 1.56], [8.06, 9.23, 9.87], [8.28, 5.45, 10.87], [9.5, 9.44, 0.58], [9.92, 4.5, 8.9], [9.29, 5.62, 0.94], [5.14, 9.04, 11.07], [10.58, 3.73, 10.78], [1.7, 6.73, 9.95], [0.23, 0.87, 9.24], [5.51, 4.25, 1.03]], "N": [[4.58, 11.26, 0.74], [3.79, 10.07, 3.15], [1.97, 4.95, 0.31], [6.64, 1.47, 0.91], [4.95, 1.41, 10.26], [2.04, 2.25, 10.75], [7.44, 1.25, 8.5], [3.04, 1.95, 8.18], [8.36, 1.09, 3.24], [5.5, 3.15, 8.05], [5.73, 5.69, 10.58], [6.78, 11.29, 10.74], [5.89, 11.75, 3.15], [8.08, 11.66, 6.09], [3.42, 1.17, 2.71], [11.5, 3.73, 1.49], [9.25, 2.23, 0.7], [6.42, 9.54, 7.16], [7.15, 3.17, 10.45], [1.02, 2.3, 3.54], [5.84, 2.73, 3.17], [3.39, 4.37, 9.64]], "Si": [[7.64, 2.75, 0.29], [3.69, 4.76, 3.46], [0.51, 9.0, 7.8], [11.24, 2.77, 2.91], [5.39, 5.63, 0.55], [4.21, 2.75, 2.44], [0.62, 10.8, 11.17], [3.47, 10.77, 6.26], [8.59, 11.51, 4.38], [10.12, 6.42, 6.38], [8.99, 10.03, 9.04], [4.75, 7.39, 4.87], [3.82, 3.51, 8.22], [4.13, 5.95, 9.92], [6.27, 7.96, 7.9], [11.26, 1.32, 6.09], [10.24, 8.59, 1.57], [4.01, 9.84, 11.63], [6.24, 2.21, 9.32], [1.72, 1.19, 2.37], [7.17, 4.89, 10.08], [1.4, 8.03, 4.66], [6.7, 10.33, 3.78], [3.23, 1.29, 9.79], [2.47, 10.07, 4.29], [5.54, 2.45, 6.37], [5.43, 9.59, 5.68], [0.5, 6.7, 7.41], [1.44, 2.4, 5.27], [10.91, 11.25, 4.68], [9.66, 1.21, 2.06], [0.89, 1.39, 0.05], [8.05, 10.11, 6.89], [5.58, 3.86, 4.51], [8.79, 7.87, 3.29], [10.14, 6.05, 4.06], [4.36, 11.51, 2.44], [0.69, 6.06, 3.54], [1.98, 4.0, 10.58], [6.74, 1.36, 2.66], [0.64, 5.75, 9.5], [9.51, 3.86, 4.03], [0.65, 9.47, 1.37], [10.86, 1.28, 8.37], [7.59, 1.4, 6.77], [3.16, 6.25, 0.24], [10.53, 3.54, 7.93], [0.77, 11.02, 3.08], [1.97, 4.69, 4.99], [6.61, 5.96, 4.78], [10.64, 7.12, 10.18], [8.81, 0.52, 9.31], [3.97, 7.37, 8.02], [4.35, 8.4, 2.81], [2.67, 10.78, 10.01], [7.83, 6.59, 6.66], [3.34, 1.37, 6.5], [11.34, 9.2, 5.7], [2.62, 6.61, 6.18], [0.56, 5.24, 1.33], [9.06, 8.5, 5.53], [11.09, 9.42, 9.73], [5.66, 0.51, 11.6], [9.38, 2.8, 6.07], [2.77, 9.48, 8.08], [2.73, 8.31, 1.15], [10.78, 2.85, 0.18], [10.45, 6.5, 0.61], [6.72, 8.55, 2.29]]}}, "density": {"method": "It's an input.", "g_per_cm3": 2.31}, "pressure": {"method": "The static pressure at that density, in r²SCAN+rVV10 by our DFT code.", "known_error": "It was within 1.5 GPa of VASP's in 19 films. It depends on the quench, and isn't a prediction of a deposited film's stress.", "gpa": 1.3}, "thermal_conductivity": {"method": "Calculated by the harmonic theory of Allen and Feldman, in r²SCAN+rVV10 without spin, by our plane-wave PAW DFT code. That relaxed the cell's atoms again at its volume, to 0.003 eV/Å, and found its force constants by perturbation theory, at 500 eV and the k-point (¼, ¼, ¼). They were interpolated to 4×4×4 wavevectors. The long-ranged forces of the Born charges are left out in this cell, and the levels there are smeared by 0.05 eV. A mode's diffusivity sums its couplings to the others by the heat flux, and we gave that sum's delta function a Gaussian's standard deviation of 1.3 meV, which is four spacings of the lower half of the modes. The modes have Bose–Einstein statistics, and the structure is frozen at every temperature. Anharmonicity, the long free paths of sound waves, any electrons' heat and a film's interfaces are left out.", "known_error": "It failed its check, and can read far too low. For 17 films of silicon nitride, silicon and carbon at room temperature, it gave a median 0.7 of the measured value, and 0.4 to 1.0 for eight in ten. It told them apart no better than one constant does. Hydrogenated silicon came out at a third of the measured value, and a bulk diamond-like carbon at under a tenth. Three carbon films read 0.8 to 1.5 at room temperature, and 0.4 to 0.9 at 100 K.", "cautions": ["Some of these results are doubtful; see the notes after them."], "at_300_k_w_per_m_k": 0.647, "along_x_y_and_z_at_300_k_w_per_m_k": [0.703, 0.626, 0.611], "by_temperature_w_per_m_k": {"100 K": 0.352, "150 K": 0.481, "200 K": 0.561, "250 K": 0.613, "300 K": 0.647, "400 K": 0.687, "500 K": 0.708, "600 K": 0.721}, "notes_on_the_results": {"cautions": ["In this cell, halving or doubling the Gaussian changes the value at 100 K by 12%.", "Its response to a field was very uneven, or off by over 10% by the program's estimate, so it was run again without the field."]}}, "run_times": ["r²SCAN+rVV10 relaxation, perturbation theory with a field and Allen–Feldman sums in our DFT code (115 atoms): 815 s on 16 vCPUs (AMD EPYC).", "r²SCAN+rVV10 relaxation, perturbation theory and Allen–Feldman sums in our DFT code (115 atoms): 839 s on 16 vCPUs (AMD EPYC)."]}